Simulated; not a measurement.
{"formula": "Ti5Al", "space_group": "Cmmm", "property": "magnetic moments under pressure", "method": {"name": "r²SCAN, from cells of slightly less and more volume with the shape and atoms relaxed, at 0 K", "program": "dft", "known_error": "In our tests of r²SCAN on three strongly magnetic metals, the net moment's fall with pressure was within 12% of the measured one in two of them, but three times too small in YFe₂, and in 29 crystals whose d ln m/d ln V was 1 or more, another meta-GGA found no magnetic order in half, and typically differed by a factor of two in the rest."}, "caution": "Some of these results are doubtful; see the notes after them.", "values": {"log_moment_slope_with_log_volume": 4.33, "hydrostatic_bulk_modulus_GPa": 109}, "structure": {"cell": {"a": 4.081, "b": 12.287, "c": 4.063}, "sites": [["Ti", "2a", 0, 0, 0], ["Ti", "4i", 0, 0.332, 0], ["Ti", "4j", 0, 0.1669, 0.5], ["Al", "2c", 0.5, 0, 0.5]], "relaxed_in": "r²SCAN", "starting_structure": "a calculated one from the Alexandria database"}, "ground_state": {"method": "r²SCAN", "program": "dft", "energy_above_hull_meV_per_atom": 38, "magnetic_order": "antiferromagnetic"}, "notes_on_the_results": {"notes": ["With 2% less and more volume (steps of 0.02 in ln V), and the shape and atoms relaxed, in the same magnetic order, the pressure changes by +2.26 and −2.11 GPa, which is a bulk modulus of 109 GPa. Each 1% of volume changes a by 0.29%, b by 0.34% and c by 0.37%.", "The integral of the spin density's size, which is 0.33 μB per atom, changes by −8.59% when squeezed and by +8.75% when stretched, so d ln m/d ln V is 4.33.", "Its elastic constants didn't settle whether the structure is mechanically stable, and these results are for it with its symmetry kept.", "The remaining notes are on the crystal's structure and ground state.", "Only some starts reach its moments, and DFT often gives such a metal moments that the real one lacks, so this one's may not be real."]}, "run_times": {"this_property": ["r²SCAN relaxation in a fixed cell, 8 runs (12 atoms, 432 k-points, spin-polarised): from 31 s (1 step) to 1.9 min (3 steps) on 16 vCPUs, summing to 7.9 min."]}}